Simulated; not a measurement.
{"formula": "BaSc2Si3O10", "space_group": "P2_1/m", "property": "point defect", "of": {"defect": "K on Ba's site"}, "method": {"name": "DD-RSH-CAM supercell at one k-point, with the atoms held where r²SCAN left them after a search in PBEsol, and corrected for its size", "program": "VASP 6.6.1, with our DFT code for the band gap and the permittivities, and pydefect 0.10.1 for the correction", "known_error": "Four deep acceptors' levels were 0.4 to 1.2 eV deeper than measured."}, "notes": ["Charges from +1 to −1 were calculated, in a supercell of 96 atoms whose images lie 9.6 Å apart. There, at one mean-value k-point, away from Γ, VASP relaxed ten defect structures with PBEsol, and then, with r²SCAN, the best at each charge that the defect held. A relaxation stops, often at its first step in the second functional, once it is predicted to gain under 4 meV more in the first or 8 meV in the second, and that gain is counted. One that runs out of steps may have up to 50 meV left. The size correction (after Kumagai and Oba) uses a static permittivity of 9.6 to 10.5 by axis.", "This K has no valence electron left to give once the defect's charge is −1, so at +1 the further holes are on the host's atoms. Only the nearest neighbours are listed, so longer bonds may be left out.", "The remaining notes are on the crystal's structure and ground state.", "The gap in r²SCAN is typically 20 to 30% too narrow, by our tests."], "caution": "Some of these results are doubtful; see the notes after them.", "structure": {"cell": {"a": 5.281, "b": 11.948, "c": 6.602, "beta": 107.19}, "sites": [["Ba", "2e", 0.2396, 0.25, 0.4758], ["Sc", "4f", 0.1518, 0.6018, 0.1777], ["Si", "2e", 0.427, 0.25, 0.0121], ["Si", "4f", 0.3028, 0.5537, 0.7104], ["O", "2e", 0.1238, 0.25, 0.8614], ["O", "2e", 0.6539, 0.25, 0.8928], ["O", "4f", 0.102, 0.5424, 0.8577], ["O", "4f", 0.1482, 0.6116, 0.4865], ["O", "4f", 0.4566, 0.0608, 0.6989], ["O", "4f", 0.4587, 0.1424, 0.1686]], "relaxed_in": "r²SCAN", "starting_structure": "a measured one from the Crystallography Open Database"}, "values": {"host_band_gap_eV": 8.78, "stable_charges": [1, 0, -1], "further_charges_may_be_stable": true, "transition_levels": [{"charges": "+1/0", "above_valence_band_eV": 0.08, "below_conduction_band_eV": 8.7}, {"charges": "0/-1", "above_valence_band_eV": 2.21, "below_conduction_band_eV": 6.57}]}, "ground_state": {"method": "r²SCAN", "program": "our DFT code", "energy_above_hull_meV_per_atom": 0, "magnetic_order": "none"}, "notes_on_the_results": {"notes": ["VASP then ran DD-RSH-CAM on three of the defect's structures and on the perfect cell, with the atoms held. Those are the states that were stable in r²SCAN or might become so, and the hybrid hasn't tested any other charge. The valence-band top is the perfect cell's highest level, moved by r²SCAN's step from its k-point to the true top, and the gap of 8.8 eV is DD-RSH-CAM's by our DFT code. DD-RSH-CAM's share of exact exchange falls from 100% at short range to 31% at long range, which is the inverse of the crystal's electronic permittivity, and is half way between at 0.3 Å.", "As the Fermi level rises through the gap, the defect's charge goes from +1 to 0, then −1. (+1/0) lies 0.08 eV above the valence-band top and 8.70 eV below the conduction-band bottom. (0/−1) lies 2.21 eV above the valence-band top and 6.57 eV below the conduction-band bottom.", "Counting from the valence-band top, the study from r²SCAN's energies, in HSE06's gap of 6.8 eV, has (0/−1) at 1.41 eV. That puts (0/−1) 5.42 eV below HSE06's conduction-band bottom. That study's energy at a charge of 0 isn't plain r²SCAN's, whose self-interaction tends to spread a carrier. The trapped hole's energy is taken from its orbital, as calculated in the same structure without that carrier.", "At a charge of −1, it has 8 O at 2.74 to 3.07 Å, where Ba had 8 O at 2.70 to 2.97 Å. At a charge of 0, with one unpaired electron and 82% of the atoms' spin on one O, it has 8 O at 2.69 to 3.06 Å, where Ba had 8 O at 2.70 to 2.97 Å. At a charge of +1, it has 8 O at 2.54 to 3.14 Å, where Ba had 8 O at 2.70 to 2.97 Å, and one O atom has moved 1.5 Å off its site, and two O have formed a bond of 1.47 Å.", "At a charge of +1, DD-RSH-CAM leaves a force of 1.8 eV/Å, net of any in the perfect cell, on an atom, so that state might gain up to some tenths of an eV by relaxing. With self-interaction taken out, the study in r²SCAN traps a hole 1.41 eV from the valence-band top, at a charge of 0. Methods can differ by half an eV or more on such a carrier, even on one structure.", "No starting structure put a second hole into the first one's distortion, so a state with two may lie lower than any here, which would deepen its level or add one.", "The level (+1/0) lies so near the valence-band top that the charge +1 may not be stable. In the study in r²SCAN, the last hole at a charge of +1 is bound hardly more deeply, if at all, than one that traps itself in the perfect crystal, which gains 0.95 eV with its self-interaction avoided. So it may belong or pass to the host, and that charge may not be stable. In our tests on nine oxides of Zn, Cd or main-group metals, DD-RSH-CAM's gap was always wider than the measured one, by 0.7 eV on average. So this gap may be too wide, and levels may lie nearer one edge or both than is given."]}, "run_times": {"this_property": ["Our DFT code, r²SCAN DFPT permittivity and Born charges with their ground state (32 atoms, 24 k-points, further k-points of its own for the field's response): 26 s on 16 vCPUs (AMD EPYC).", "Our DFT code, RPA@r²SCAN dielectric matrix at one q-point with its ground state (32 atoms, 3 k-points, 1,660 empty bands, 150 eV screening cutoff): 60 s on 16 vCPUs (AMD EPYC).", "Our DFT code, DD-RSH-CAM single point (32 atoms, 12 k-points): 87 s on 16 vCPUs (AMD EPYC).", "Our DFT code, DD-RSH-CAM's screened stand-in single point with band energies (32 atoms, 12 k-points, bands at 3 k-points): 2.0 min on 16 vCPUs (AMD EPYC).", "Our DFT code, r²SCAN single point (32 atoms, 24 k-points): 22 s on 4 vCPUs (AMD EPYC).", "Our DFT code, HSE06 single point with band energies (32 atoms, 12 k-points, bands at 3 k-points): 1.8 min on 16 vCPUs (AMD EPYC).", "Our DFT code, r²SCAN single point with band energies (32 atoms, 48 k-points, bands at 4 k-points): 25 s on 16 vCPUs (AMD EPYC).", "Our DFT code, r²SCAN DFPT Γ-point phonons, permittivity and Born charges with their ground state (32 atoms, 24 k-points, further k-points of its own for the field's response): 81 s on 16 vCPUs (AMD EPYC).", "pydefect, finite-size charge corrections, 21 runs: 2 to 5 s each on 4 vCPUs, summing to 57 s.", "Its runs, timed or not, include those on the perfect crystal, and the semilocal search for the defect's structures."]}}